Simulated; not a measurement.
{"formula": "C18H20N6O6", "space_group": "P-1", "property": "spin–orbit splittings at the band edges", "method": {"name": "r²SCAN with spin–orbit coupling", "program": "dft", "known_error": "In our tests on 11 semiconductors with no atom heavier than tellurium, r²SCAN's split-off energies were typically 5% under the measured ones (in Carrier and Wei, arXiv:cond-mat/0403409), while its gaps are usually too narrow, and its spin splittings have had only one test against measurement (Sakano et al., arXiv:1205.3005)."}, "notes": ["The bands, and so the gap, were made self-consistent with spin–orbit coupling, with no atom moved.", "The crystal has an inversion, which with time reversal keeps every level twofold, so no band's spins are split.", "Coordinates of k are in the reciprocal axes of the conventional cell.", "The remaining notes are on the crystal's structure and ground state.", "In a crystal of molecules, the gap in r²SCAN+rVV10 was typically 35 to 45% narrower than by G₀W₀ in our tests."], "caution": "The crystal's structure or ground state is in some doubt; see the notes after the results.", "values": {"r²SCAN_gap_without_the_coupling_eV": 3.21, "r²SCAN_gap_with_the_coupling_eV": 3.21, "valence_top_at": "zone-boundary point k = (0.5, 0, 0.5)", "conduction_bottom_at": "zone-boundary point k = (0.5, 0.5, 0)", "valence_spin_splitting_meV": 0, "valence_spin_splitting_coefficient_α_eV_Å": 0, "conduction_spin_splitting_meV": 0, "conduction_spin_splitting_coefficient_α_eV_Å": 0}, "structure": {"cell": {"a": 7.45, "b": 8.532, "c": 8.552, "alpha": 65.75, "beta": 75.24, "gamma": 65.55}, "sites": [["C", "2i", 0.0138, 0.1321, 0.3403], ["C", "2i", 0.1724, 0.872, 0.5783], ["C", "2i", 0.1848, 0.0059, 0.4175], ["C", "2i", 0.1659, 0.6573, 0.2903], ["C", "2i", 0.1761, 0.4956, 0.2752], ["C", "2i", 0.206, 0.7905, 0.1448], ["C", "2i", 0.228, 0.4731, 0.1181], ["C", "2i", 0.2708, 0.6128, 0.9702], ["C", "2i", 0.3608, 0.7323, 0.6566], ["H", "2i", 0.0256, 0.2342, 0.2144], ["H", "2i", 0.1284, 0.6776, 0.4129], ["H", "2i", 0.1479, 0.3862, 0.3891], ["H", "2i", 0.2017, 0.9202, 0.1407], ["H", "2i", 0.2422, 0.3496, 0.1007], ["H", "2i", 0.2812, 0.8778, 0.8851], ["H", "2i", 0.3295, 0.01, 0.3525], ["H", "2i", 0.3202, 0.4811, 0.8041], ["H", "2i", 0.4455, 0.8014, 0.6742], ["H", "2i", 0.456, 0.6634, 0.5663], ["O", "2i", 0.2528, 0.1772, 0.9415], ["O", "2i", 0.3189, 0.0781, 0.7283], ["O", "2i", 0.3193, 0.3479, 0.6803], ["N", "2i", 0.2557, 0.7681, 0.9892], ["N", "2i", 0.2969, 0.201, 0.7845], ["N", "2i", 0.3294, 0.5918, 0.8167]], "relaxed_in": "r²SCAN+rVV10", "starting_structure": "a measured one from the Crystallography Open Database"}, "ground_state": {"method": "r²SCAN+rVV10", "program": "dft", "energy_above_hull_meV_per_atom": 340, "magnetic_order": "none"}, "notes_on_the_results": {"notes": ["Without the coupling, neither edge is a threefold level that lies clear of the other bands, so no split-off energy is given.", "The remaining notes are on the crystal's structure and ground state.", "Its volume ends 6% smaller and its cell's a ends 6% shorter than in the measured structure from which it began. The calculation leaves out thermal and zero-point expansion."]}, "run_times": {"this_property": ["r²SCAN single point, 2 runs (50 atoms): 6 s (3×3×3 k-mesh) and 13 s (100 k-points) on 16 vCPUs (AMD EPYC).", "r²SCAN single point with band energies, 3 runs (50 atoms, 3×3×3 k-mesh): from 6 s (bands at 15 k-points) to 21 s (bands at 126 k-points) on 16 vCPUs (AMD EPYC), summing to 40 s.", "r²SCAN+SOC single point with band energies (50 atoms, 3×3×3 k-mesh, with a search for the band edges over many further k-points): 21 s on 16 vCPUs (AMD EPYC).", "Together these used 21 vCPU-minutes."]}}